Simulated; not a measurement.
{"subject": "Diffusion of Nb along the Σ5 (001) twist boundary of Mo (bcc)", "series": ["Solutes and the host's own atoms diffusing along the Σ5 (001) twist boundary of Mo (bcc), in which the moving element changes", "Diffusion of Nb along grain boundaries of Mo (bcc), in which the boundary changes", "Diffusion of Nb along the Σ5 (001) twist boundary of metals, in which the host changes"], "method": "Plane-wave PAW r²SCAN, at a cutoff of 450 eV, with no spin–orbit coupling, zero-point energy, tunnelling or entropy. The periodic cell has 164 sites and one defect, 10.0 Å from its images. Its size is fixed, as are the atoms at its second boundary, 13.1 Å away. The perfect crystal's cell has 128 sites, and meshes that are about as dense. A learned potential proposed the defect's forms and the hops between them, some of several atoms at once, within about 4.5 Å of the boundary. An optimiser of ours then relaxed on r²SCAN's forces the forms that might be lowest, and the forms and saddles of the lowest routes, aiming at 0.03 eV/Å, on 4 k-points and with a Gaussian smearing of 0.25 eV. Those runs had no spin. It passed by those of the host's hops that the potential, corrected by the case's DFT results, put about 0.3 eV or more under their route's top. For some lesser hop it found only a path that stays under the route's top, and no saddle. Hops in which atoms pass from site to site in a ring round the cell were left out. Each relaxed hop was traced from end to end, in steps that move no atom by more than about 1 Å, so a short one may have no points but its ends and its top. No frequencies were calculated. Each energy is a single point on 22 k-points, with a search for lower electronic states, extrapolated from a smearing of 0.15 eV. There the program solves a few k-points and interpolates to the rest, and the search's trials take a coarser mesh. The other methods are such single points on r²SCAN's deciding structures, on 22 k-points, scaled to their own volume of Mo: PBEsol (300 eV, lengths × 0.9932) and RPBE (300 eV, lengths × 1.008). Lengths, charges and moments are r²SCAN's. A route is a chain of hops that carries Nb on without end, at least partly along the named direction, and its migration barrier is its highest point over that defect's lowest form. A guest and its vacancy or extra atom travel together, within about half the cell's width, so routes on which they part are left out. Each activation energy counts from the lowest state in its own cell, so where the boundary binds the mover it can have a higher one than the crystal and still carry more. An activation energy adds the cost of forming that defect from the lowest state of Nb in the same cell, with the host's atoms taken from or given to the perfect crystal.", "known_errors": "In random cases without a gap, a second search, twice as hard and on another potential, changed the easiest direction's value by 0.03 eV on average (2% of the mean value), and by over 0.1 eV in 4 of 32, and the other direction's by 0.02 eV on average (1% of the mean value), and by over 0.1 eV in 3 of 32. In tests, mostly of metals' grain boundaries, a new search in a cell of about twice the area changed the easiest direction's value by 0.15 eV on average (8% of the mean value), and by over 0.1 eV in 7 of 12, and the other direction's by 0.13 eV on average (6% of the mean value), and by over 0.1 eV in 3 of 11. One ordered boundary or interface at 0 K isn't a real one, which is more disordered and has many routes.", "lab_check": "This sort missed its lab check, of activation energies in metals. Differences between guests in one metal were off by 0.41 eV, or 148% of their measured size. Differences between metals' self-diffusion were off by 0.50 eV, or 54% of their measured size. Most guests' measurements are of the triple product, which includes segregation, and were compared with the route's top over the guest in the perfect crystal. The median of three of our higher-energy boundaries stood for a polycrystal. Each was taken in its easiest direction, though a real polycrystal needs the harder ones too.", "clean_boundary": {"method": "r²SCAN", "crystal": "bcc", "sigma": 5, "disorientation_deg": 36.87, "energy_J_m2": 2.285, "excess_volume_A": 0.18, "work_of_separation_J_m2": 4.71, "roomiest_hole_radius_A": 2.09, "roomiest_hole_radius_in_the_bulk_A": 1.76, "repeat_in_coincidence_cells": 1, "found_by": "A search of 1,030 trials on interatomic potentials, ranked by the learned PET-MAD, varied the grains' slide, the boundary's number of atoms and its repeat, at the crystal's composition. r²SCAN relaxed the lowest candidates, and this is the lowest of those that ended soundly, or the simplest that ties with it. Another form lies within 3% of its energy."}, "in_the_perfect_crystal": [{"defect": "Nb on a site", "searched": {"PET-MAD": {"starts": 5, "forms": 1}, "r²SCAN": {"forms": 1}}, "forms": [{"form": "A", "Nb": {"neighbours_A": {"Mo": [2.75, 2.75, 2.75, 2.75, 2.75, 2.75, 2.75, 2.75, 3.16, 3.16, 3.16, 3.16, 3.16, 3.16]}, "next_atom_beyond_those_A": 4.46, "Voronoi_volume_A3": 15.9, "from_the_nearest_Mo_site_A": 0.0, "Bader_charge_e": 0.69}, "over_the_lowest_form_eV": {"r²SCAN": 0.0}}], "lowest_form_over_the_lowest_state_of_Nb_here_eV": {"r²SCAN": 0.0, "PBEsol": 0.0, "RPBE": 0.0}}, {"defect": "Nb in place of Mo, with one Mo vacancy", "searched": {"PET-MAD": {"starts": 25, "forms": 5, "paths": 16}, "r²SCAN": {"forms": 5, "paths": 3, "further_tops_looked_at": 1}}, "forms": [{"form": "A", "Nb": {"neighbours_A": {"Mo": [2.74, 2.74, 2.74, 2.74, 2.75, 2.75, 2.75, 2.75, 3.16, 3.16, 3.16, 3.16, 3.19, 3.19]}, "next_atom_beyond_those_A": 4.46, "Voronoi_volume_A3": 15.9, "from_the_nearest_Mo_site_A": 0.0, "Bader_charge_e": 0.67}, "emptiest_Mo_site_before_it_was_emptied": {"neighbours_A": {"Mo": [2.73, 2.73, 2.73, 2.73, 2.73, 2.73, 2.73, 2.73, 3.15, 3.15, 3.15, 3.15, 3.15, 3.15]}, "next_atom_beyond_those_A": 4.46, "Voronoi_volume_A3": 15.6}, "nearest_atom_to_that_site_now_A": 2.71, "Nb_to_that_A": 6.3, "over_the_lowest_form_eV": {"r²SCAN": 0.0}}, {"form": "B", "Nb": {"neighbours_A": {"Mo": [2.74, 2.75, 2.75, 2.75, 2.75, 2.75, 2.75, 2.77, 3.16, 3.16, 3.16, 3.16, 3.16, 3.17]}, "next_atom_beyond_those_A": 4.46, "Voronoi_volume_A3": 16.0, "from_the_nearest_Mo_site_A": 0.0, "Bader_charge_e": 0.69}, "emptiest_Mo_site_before_it_was_emptied": {"neighbours_A": {"Mo": [2.73, 2.73, 2.73, 2.73, 2.73, 2.73, 2.73, 2.73, 3.15, 3.15, 3.15, 3.15, 3.15, 3.15]}, "next_atom_beyond_those_A": 4.46, "Voronoi_volume_A3": 15.6}, "nearest_atom_to_that_site_now_A": 2.7, "Nb_to_that_A": 5.22, "over_the_lowest_form_eV": {"r²SCAN": 0.01}}, {"form": "C", "Nb": {"neighbours_A": {"Mo": [2.75, 2.75, 2.75, 2.75, 2.75, 2.75, 2.75, 2.75, 3.15, 3.15, 3.15, 3.15, 3.17, 3.17]}, "next_atom_beyond_those_A": 4.45, "Voronoi_volume_A3": 15.9, "from_the_nearest_Mo_site_A": 0.01, "Bader_charge_e": 0.69}, "emptiest_Mo_site_before_it_was_emptied": {"neighbours_A": {"Mo": [2.73, 2.73, 2.73, 2.73, 2.73, 2.73, 2.73, 2.73, 3.15, 3.15, 3.15, 3.15, 3.15, 3.15]}, "next_atom_beyond_those_A": 4.46, "Voronoi_volume_A3": 15.6}, "nearest_atom_to_that_site_now_A": 2.7, "Nb_to_that_A": 4.44, "over_the_lowest_form_eV": {"r²SCAN": 0.02}}, {"form": "D", "Nb": {"neighbours_A": {"Mo": [2.72, 2.72, 2.72, 2.76, 2.77, 2.77, 2.82, 3.11, 3.11, 3.11, 3.2, 3.2, 3.2]}, "next_atom_beyond_those_A": 4.36, "Voronoi_volume_A3": 17.7, "from_the_nearest_Mo_site_A": 0.09, "Bader_charge_e": 0.72}, "emptiest_Mo_site_before_it_was_emptied": {"neighbours_A": {"Mo": [2.73, 2.73, 2.73, 2.73, 2.73, 2.73, 2.73, 2.73, 3.15, 3.15, 3.15, 3.15, 3.15, 3.15]}, "next_atom_beyond_those_A": 4.46, "Voronoi_volume_A3": 15.6}, "nearest_atom_to_that_site_now_A": 2.64, "Nb_to_that_A": 2.64, "over_the_lowest_form_eV": {"r²SCAN": 0.03}}], "lowest_form_over_the_lowest_state_of_Nb_here_eV": {"r²SCAN": 3.05, "PBEsol": 2.96, "RPBE": 2.75}, "main_hops": [{"hop": 1, "between_forms": ["D", "D"], "atoms_that_move_A": [["Nb", 2.55]], "Nb_at_the_top": {"neighbours_A": {"Mo": [2.69, 2.69, 2.69, 2.7, 2.7, 2.7]}, "next_atom_beyond_those_A": 3.38, "Voronoi_volume_A3": 19.8, "Bader_charge_e": 0.71}, "top_over_its_two_ends_eV": {"r²SCAN": [1.14, 1.14]}, "top_over_the_lowest_form_eV": {"r²SCAN": 1.17}}, {"hop": 2, "between_forms": ["D", "C"], "atoms_that_move_A": [["Mo", 2.68]], "Mo_at_the_top": {"neighbours_A": {"Mo": [2.65, 2.66, 2.66, 2.7, 2.71, 2.71]}, "next_atom_beyond_those_A": 3.19, "Voronoi_volume_A3": 19.3, "Bader_charge_e": 0.1}, "top_over_its_two_ends_eV": {"r²SCAN": [1.36, 1.37]}, "top_over_the_lowest_form_eV": {"r²SCAN": 1.39}}], "lowest_route_in_any_direction": {"hops_in_a_repeat": 7, "repeat_A": 2.74, "highest_hop": 2, "migration_barrier_eV": {"r²SCAN": 1.39, "PBEsol": 1.29, "RPBE": 1.23}}}, {"defect": "Nb as an interstitial, or on a site beside an interstitial Mo atom", "not_calculated": "The learned potential put this defect's forms, and any routes that it found, over 1 eV above another's."}], "at_the_boundary": [{"defect": "Nb on a site", "searched": {"PET-OMAD": {"starts": 30, "forms": 14}, "r²SCAN": {"forms": 4}}, "forms": [{"form": "A", "Nb": {"height_A": 0.0, "neighbours_A": {"Mo": [2.7, 2.71, 2.85, 2.85, 2.92, 2.92, 2.95, 2.95, 3.02, 3.02, 3.25, 3.26]}, "next_atom_beyond_those_A": 3.44, "Voronoi_volume_A3": 17.8, "from_the_nearest_Mo_site_A": 0.01, "Bader_charge_e": 0.77}, "over_the_lowest_form_eV": {"r²SCAN": 0.0}}], "lowest_form_over_the_lowest_state_of_Nb_here_eV": {"r²SCAN": 0.0, "PBEsol": 0.0, "RPBE": 0.0}}, {"defect": "Nb in place of Mo, with one Mo vacancy", "searched": {"PET-OMAD": {"starts": 292, "forms": 314, "paths": 584}, "r²SCAN": {"forms": 23, "paths": 9, "further_tops_looked_at": 4}}, "forms": [{"form": "A", "Nb": {"height_A": 0.71, "neighbours_A": {"Mo": [2.71, 2.84, 2.87, 2.91, 3.06, 3.18, 3.21, 3.21, 3.26, 3.28, 3.34]}, "next_atom_beyond_those_A": 3.5, "Voronoi_volume_A3": 20.9, "from_the_nearest_Mo_site_A": 1.23, "Bader_charge_e": 0.78}, "emptiest_Mo_site_before_it_was_emptied": {"height_A": 1.92, "neighbours_A": {"Mo": [2.51, 2.59, 2.69, 2.71, 2.78, 2.8, 2.93, 2.96, 3.05, 3.06, 3.08, 3.17, 3.26]}, "next_atom_beyond_those_A": 4.15, "Voronoi_volume_A3": 15.9}, "nearest_atom_to_that_site_now_A": 1.31, "Nb_to_that_A": 1.31, "over_the_lowest_form_eV": {"r²SCAN": 0.0}}, {"form": "B", "Nb": {"height_A": 0.71, "neighbours_A": {"Mo": [2.71, 2.84, 2.88, 2.9, 3.07, 3.19, 3.21, 3.22, 3.26, 3.28, 3.33]}, "next_atom_beyond_those_A": 3.5, "Voronoi_volume_A3": 20.9, "from_the_nearest_Mo_site_A": 1.25, "Bader_charge_e": 0.78}, "emptiest_Mo_site_before_it_was_emptied": {"height_A": 1.92, "neighbours_A": {"Mo": [2.52, 2.6, 2.68, 2.71, 2.78, 2.8, 2.93, 2.96, 3.05, 3.07, 3.07, 3.17, 3.26]}, "next_atom_beyond_those_A": 4.14, "Voronoi_volume_A3": 15.9}, "nearest_atom_to_that_site_now_A": 1.3, "Nb_to_that_A": 1.3, "over_the_lowest_form_eV": {"r²SCAN": 0.01}}, {"form": "C", "Nb": {"height_A": 0.19, "neighbours_A": {"Mo": [2.44, 2.65, 2.75, 2.81, 2.85, 2.94, 2.98, 2.99, 3.11, 3.12, 3.17, 3.2]}, "next_atom_beyond_those_A": 3.81, "Voronoi_volume_A3": 17.3, "from_the_nearest_Mo_site_A": 0.3, "Bader_charge_e": 0.59}, "emptiest_Mo_site_before_it_was_emptied": {"height_A": 0.39, "neighbours_A": {"Mo": [2.51, 2.57, 2.65, 2.66, 2.74, 2.78, 2.9, 2.93, 3.02, 3.02, 3.22, 3.24]}, "next_atom_beyond_those_A": 4.04, "Voronoi_volume_A3": 15.8}, "nearest_atom_to_that_site_now_A": 1.56, "Nb_to_that_A": 2.41, "host_atoms_well_off_their_sites": 1, "over_the_lowest_form_eV": {"r²SCAN": 0.46}}, {"form": "D", "Nb": {"height_A": 1.71, "neighbours_A": {"Mo": [2.61, 2.68, 2.72, 2.77, 2.77, 2.79, 2.88, 3.06, 3.1, 3.17, 3.23, 3.31]}, "next_atom_beyond_those_A": 3.68, "Voronoi_volume_A3": 17.7, "from_the_nearest_Mo_site_A": 0.25, "Bader_charge_e": 0.66}, "emptiest_Mo_site_before_it_was_emptied": {"height_A": 0.39, "neighbours_A": {"Mo": [2.52, 2.56, 2.65, 2.67, 2.74, 2.78, 2.9, 2.93, 3.02, 3.02, 3.23, 3.24]}, "next_atom_beyond_those_A": 4.04, "Voronoi_volume_A3": 15.8}, "nearest_atom_to_that_site_now_A": 2.18, "Nb_to_that_A": 2.59, "over_the_lowest_form_eV": {"r²SCAN": 0.57}}, {"form": "E", "Nb": {"height_A": 0.38, "neighbours_A": {"Mo": [2.54, 2.57, 2.68, 2.72, 2.77, 2.83, 2.94, 2.98, 3.0, 3.09, 3.24, 3.28]}, "next_atom_beyond_those_A": 3.96, "Voronoi_volume_A3": 16.4, "from_the_nearest_Mo_site_A": 0.09, "Bader_charge_e": 0.56}, "emptiest_Mo_site_before_it_was_emptied": {"height_A": 0.39, "neighbours_A": {"Mo": [2.51, 2.57, 2.65, 2.66, 2.74, 2.78, 2.9, 2.93, 3.02, 3.02, 3.22, 3.24]}, "next_atom_beyond_those_A": 4.04, "Voronoi_volume_A3": 15.8}, "nearest_atom_to_that_site_now_A": 1.52, "Nb_to_that_A": 6.96, "host_atoms_well_off_their_sites": 1, "over_the_lowest_form_eV": {"r²SCAN": 0.63}}, {"form": "F", "Nb": {"height_A": 0.86, "neighbours_A": {"Mo": [2.67, 2.67, 2.68, 2.76, 2.82, 2.84, 2.91, 2.92, 2.98, 3.21]}, "next_atom_beyond_those_A": 3.51, "Voronoi_volume_A3": 17.7, "from_the_nearest_Mo_site_A": 0.84, "Bader_charge_e": 0.57}, "emptiest_Mo_site_before_it_was_emptied": {"height_A": 1.95, "neighbours_A": {"Mo": [2.66, 2.66, 2.67, 2.67, 2.68, 2.68, 2.78, 2.78, 3.05, 3.07, 3.08, 3.26, 3.26]}, "next_atom_beyond_those_A": 4.14, "Voronoi_volume_A3": 15.3}, "nearest_atom_to_that_site_now_A": 1.58, "Nb_to_that_A": 1.94, "host_atoms_well_off_their_sites": 2, "over_the_lowest_form_eV": {"r²SCAN": 0.97}}], "lowest_form_over_the_lowest_state_of_Nb_here_eV": {"r²SCAN": 1.29, "PBEsol": 1.37, "RPBE": 1.24}, "main_hops": [{"hop": 1, "between_forms": ["F", "D"], "atoms_that_move_A": [["Nb", 1.76], ["Mo", 1.44], ["Mo", 1.26]], "Nb_at_the_top": {"height_A": 0.83, "neighbours_A": {"Mo": [2.64, 2.67, 2.71, 2.75, 2.8, 2.82, 2.89, 3.01, 3.01, 3.25]}, "next_atom_beyond_those_A": 3.57, "Voronoi_volume_A3": 18.0, "Bader_charge_e": 0.59}, "top_over_its_two_ends_eV": {"r²SCAN": [0.3, 0.7]}, "top_over_the_lowest_form_eV": {"r²SCAN": 1.27}}, {"hop": 2, "between_forms": ["one that isn't listed", "one that isn't listed"], "atoms_that_move_A": [["Mo", 2.24], ["Mo", 1.57]], "Mo_at_the_top": {"height_A": 0.04, "neighbours_A": {"Mo": [2.41, 2.43, 2.6, 2.64]}, "next_atom_beyond_those_A": 2.95, "Voronoi_volume_A3": 18.1, "Bader_charge_e": -0.06}, "top_over_the_lowest_form_eV": {"r²SCAN": 1.54}}, {"hop": 3, "between_forms": ["E", "C"], "atoms_that_move_A": [["Mo", 2.29], ["Mo", 1.6], ["Mo", 1.55]], "Mo_at_the_top": {"height_A": 0.04, "neighbours_A": {"Mo": [2.42, 2.43, 2.6, 2.65]}, "next_atom_beyond_those_A": 2.95, "Voronoi_volume_A3": 18.1, "Bader_charge_e": -0.06}, "top_over_its_two_ends_eV": {"r²SCAN": [0.94, 1.11]}, "top_over_the_lowest_form_eV": {"r²SCAN": 1.57}}], "lowest_route_along_[310]": {"hops_in_a_repeat": 20, "repeat_A": {"[310]": 4.98, "[-130]": 4.98}, "highest_hop": 3, "migration_barrier_eV": {"r²SCAN": 1.57, "PBEsol": 1.59, "RPBE": 1.51}}, "lowest_route_along_[-130]": {"hops_in_a_repeat": 20, "repeat_A": {"[310]": 4.98, "[-130]": 4.98}, "highest_hop": 3, "migration_barrier_eV": {"r²SCAN": 1.57, "PBEsol": 1.59, "RPBE": 1.51}}}, {"defect": "Nb as an interstitial, or on a site beside an interstitial Mo atom", "searched": {"PET-OMAD": {"starts": 261, "forms": 113, "paths": 2057}, "r²SCAN": {"forms": 19, "paths": 15, "further_tops_looked_at": 20}}, "forms": [{"form": "A", "Nb": {"height_A": 0.06, "neighbours_A": {"Mo": [2.72, 2.76, 2.82, 2.84, 2.93, 2.97, 3.0, 3.0, 3.03, 3.05, 3.09, 3.12, 3.4]}, "next_atom_beyond_those_A": 3.44, "Voronoi_volume_A3": 17.8, "from_the_nearest_Mo_site_A": 0.17, "Bader_charge_e": 0.81}, "Mo_atom_farthest_off_a_site": {"height_A": 0.66, "neighbours_A": {"Mo": [2.35, 2.42, 2.45, 2.55, 2.76, 2.76, 2.92, 2.93, 2.98, 3.01]}, "next_atom_beyond_those_A": 3.48, "Voronoi_volume_A3": 14.5, "from_the_nearest_Mo_site_A": 1.2}, "Nb_to_that_A": 4.82, "host_atoms_well_off_their_sites": 2, "over_the_lowest_form_eV": {"r²SCAN": 0.0}}, {"form": "B", "Nb": {"height_A": 0.0, "neighbours_A": {"Mo": [2.68, 2.69, 2.87, 2.87, 2.9, 2.9, 2.96, 2.96, 3.0, 3.0, 3.29, 3.29, 3.44, 3.44, 3.48, 3.49]}, "next_atom_beyond_those_A": 4.43, "Voronoi_volume_A3": 17.6, "from_the_nearest_Mo_site_A": 0.02, "Bader_charge_e": 0.79}, "Mo_atom_farthest_off_a_site": {"height_A": 0.65, "neighbours_A": {"Mo": [2.36, 2.42, 2.47, 2.54, 2.74, 2.75, 2.93, 2.94, 2.99, 3.03]}, "next_atom_beyond_those_A": 3.41, "Voronoi_volume_A3": 14.5, "from_the_nearest_Mo_site_A": 1.18}, "Nb_to_that_A": 6.09, "host_atoms_well_off_their_sites": 2, "over_the_lowest_form_eV": {"r²SCAN": 0.06}}, {"form": "C", "Nb": {"height_A": 0.0, "neighbours_A": {"Mo": [2.68, 2.68, 2.87, 2.87, 2.9, 2.91, 2.96, 2.96, 3.0, 3.0, 3.29, 3.3, 3.44, 3.44, 3.48, 3.48]}, "next_atom_beyond_those_A": 4.43, "Voronoi_volume_A3": 17.6, "from_the_nearest_Mo_site_A": 0.02, "Bader_charge_e": 0.79}, "Mo_atom_farthest_off_a_site": {"height_A": 0.65, "neighbours_A": {"Mo": [2.36, 2.42, 2.47, 2.54, 2.74, 2.75, 2.93, 2.94, 2.99, 3.03]}, "next_atom_beyond_those_A": 3.41, "Voronoi_volume_A3": 14.5, "from_the_nearest_Mo_site_A": 1.18}, "Nb_to_that_A": 6.09, "host_atoms_well_off_their_sites": 2, "over_the_lowest_form_eV": {"r²SCAN": 0.1}}, {"form": "D", "Nb": {"height_A": 0.49, "neighbours_A": {"Mo": [2.52, 2.6, 2.61, 2.68, 2.74, 2.76, 2.85, 3.04, 3.07, 3.08, 3.15, 3.27, 3.3]}, "next_atom_beyond_those_A": 3.91, "Voronoi_volume_A3": 15.7, "from_the_nearest_Mo_site_A": 0.8, "Bader_charge_e": 0.56}, "Mo_atom_farthest_off_a_site": {"height_A": 0.93, "neighbours_A": {"Mo": [2.37, 2.39, 2.61, 2.69, 2.76, 2.83, 2.95], "Nb": [2.52]}, "next_atom_beyond_those_A": 3.02, "Voronoi_volume_A3": 14.7, "from_the_nearest_Mo_site_A": 1.73}, "Nb_to_that_A": 2.52, "host_atoms_well_off_their_sites": 1, "over_the_lowest_form_eV": {"r²SCAN": 0.63}}, {"form": "E", "Nb": {"height_A": 0.03, "neighbours_A": {"Mo": [2.62, 2.77, 2.79, 2.81, 2.87, 2.89, 2.95, 3.01, 3.02, 3.05, 3.27]}, "next_atom_beyond_those_A": 3.39, "Voronoi_volume_A3": 17.8, "from_the_nearest_Mo_site_A": 0.11, "Bader_charge_e": 0.76}, "Mo_atom_farthest_off_a_site": {"height_A": 0.67, "neighbours_A": {"Mo": [2.31, 2.41, 2.41, 2.65, 2.75, 2.81, 2.82, 2.93, 2.93]}, "next_atom_beyond_those_A": 3.07, "Voronoi_volume_A3": 14.4, "from_the_nearest_Mo_site_A": 1.6}, "Nb_to_that_A": 4.4, "host_atoms_well_off_their_sites": 1, "over_the_lowest_form_eV": {"r²SCAN": 0.69}}, {"form": "F", "Nb": {"height_A": 0.94, "neighbours_A": {"Mo": [2.41, 2.43, 2.53, 2.65, 2.69, 2.83, 2.84, 2.97]}, "next_atom_beyond_those_A": 3.03, "Voronoi_volume_A3": 15.1, "from_the_nearest_Mo_site_A": 1.69, "Bader_charge_e": 0.42}, "host_atoms_well_off_their_sites": 1, "over_the_lowest_form_eV": {"r²SCAN": 0.84}}, {"form": "G", "Nb": {"height_A": 0.02, "neighbours_A": {"Mo": [2.69, 2.7, 2.86, 2.88, 2.9, 2.94, 2.95, 2.96, 3.01, 3.04, 3.29, 3.32]}, "next_atom_beyond_those_A": 3.42, "Voronoi_volume_A3": 17.9, "from_the_nearest_Mo_site_A": 0.03, "Bader_charge_e": 0.77}, "Mo_atom_farthest_off_a_site": {"height_A": 1.37, "neighbours_A": {"Mo": [2.38, 2.44, 2.52, 2.54, 2.64, 2.73]}, "next_atom_beyond_those_A": 3.03, "Voronoi_volume_A3": 15.7, "from_the_nearest_Mo_site_A": 1.66}, "Nb_to_that_A": 4.37, "host_atoms_well_off_their_sites": 3, "over_the_lowest_form_eV": {"r²SCAN": 0.92}}], "lowest_form_over_the_lowest_state_of_Nb_here_eV": {"r²SCAN": 1.99, "PBEsol": 2.01, "RPBE": 1.86}, "main_hops": [{"hop": 1, "between_forms": ["F", "D"], "atoms_that_move_A": [["Nb", 1.77], ["Mo", 1.31], ["Mo", 0.85]], "Nb_at_the_top": {"height_A": 0.96, "neighbours_A": {"Mo": [2.39, 2.39]}, "next_atom_beyond_those_A": 2.65, "Voronoi_volume_A3": 15.3, "Bader_charge_e": 0.43}, "top_over_its_two_ends_eV": {"r²SCAN": [0.15, 0.35]}, "top_over_the_lowest_form_eV": {"r²SCAN": 0.99}}, {"hop": 2, "between_forms": ["E", "G"], "atoms_that_move_A": [["Mo", 1.36], ["Mo", 1.21], ["Mo", 0.99]], "Mo_at_the_top": {"height_A": 1.3, "neighbours_A": {"Mo": [2.58, 2.6, 2.6, 2.63, 2.73, 2.84, 3.06, 3.06, 3.1, 3.16]}, "next_atom_beyond_those_A": 3.3, "Voronoi_volume_A3": 17.0, "Bader_charge_e": 0.08}, "top_over_its_two_ends_eV": {"r²SCAN": [0.45, 0.22]}, "top_over_the_lowest_form_eV": {"r²SCAN": 1.14}}, {"hop": 3, "between_forms": ["one that isn't listed", "one that isn't listed"], "atoms_that_move_A": [["Mo", 1.34], ["Mo", 1.21]], "Mo_at_the_top": {"height_A": 1.3, "neighbours_A": {"Mo": [2.58, 2.59, 2.6, 2.62, 2.74, 2.84, 3.06, 3.07, 3.11, 3.17]}, "next_atom_beyond_those_A": 3.31, "Voronoi_volume_A3": 17.0, "Bader_charge_e": 0.08}, "top_over_the_lowest_form_eV": {"r²SCAN": 1.15}}], "lowest_route_along_[310]": {"hops_in_a_repeat": 30, "repeat_A": {"[310]": 4.98, "[-130]": 4.98}, "highest_hop": 3, "migration_barrier_eV": {"r²SCAN": 1.15, "PBEsol": 1.18, "RPBE": 1.08}}, "lowest_route_along_[-130]": {"hops_in_a_repeat": 30, "repeat_A": {"[310]": 4.98, "[-130]": 4.98}, "highest_hop": 3, "migration_barrier_eV": {"r²SCAN": 1.15, "PBEsol": 1.18, "RPBE": 1.08}}}], "result": {"in the perfect crystal": {"carried_in_r²SCAN_by": "Nb in place of Mo, with one Mo vacancy", "activation_energy_eV": {"r²SCAN": 4.44, "PBEsol": 4.26, "RPBE": 3.98}}, "along [310]": {"carried_in_r²SCAN_by": "Nb in place of Mo, with one Mo vacancy", "activation_energy_eV": {"r²SCAN": 2.86, "PBEsol": 2.96, "RPBE": 2.75}}, "along [-130]": {"carried_in_r²SCAN_by": "Nb in place of Mo, with one Mo vacancy", "activation_energy_eV": {"r²SCAN": 2.86, "PBEsol": 2.96, "RPBE": 2.75}}, "segregation_energy_eV_negative_if_bound": {"r²SCAN": -0.16, "PBEsol": -0.11, "RPBE": -0.12}, "easiest_top_over_the_lowest_state_in_the_perfect_crystal_eV": {"r²SCAN": 2.7, "PBEsol": 2.85, "RPBE": 2.64}, "easiest_direction_less_the_perfect_crystal_eV": {"r²SCAN": -1.58, "PBEsol": -1.3, "RPBE": -1.23}, "agreement": "The methods agree on the sign. In r²SCAN, PBEsol and RPBE the activation energy is lower along the boundary. They span 0.35 eV, or 22% of the largest.", "with_the_segregation_energy_counted": {"about": "That difference plus the segregation energy is the change in the activation energy of the flux of Nb, while it's dilute and in equilibrium with the perfect crystal. A strongly bound one soon fills its sites, and then gains less.", "easiest_direction_less_the_perfect_crystal_eV": {"r²SCAN": -1.74, "PBEsol": -1.41, "RPBE": -1.35}, "agreement": "The methods agree on the sign. In r²SCAN, PBEsol and RPBE that flux has a lower activation energy along the boundary. They span 0.39 eV, or 22% of the largest."}, "log10_rates": {"about": "The common logarithm of (kT/h) exp(−E/kT), per second, with that activation energy as E. The prefactor is assumed, and entropies and correlation are left out, so it may be off by a few powers of ten.", "at_100_C": {"easiest direction": {"r²SCAN": -25.7, "PBEsol": -27.1, "RPBE": -24.3, "spread": 2.8}, "perfect crystal": {"r²SCAN": -47.1, "PBEsol": -44.6, "RPBE": -40.9, "spread": 6.2}}, "at_400_C": {"easiest direction": {"r²SCAN": -8.3, "PBEsol": -9.0, "RPBE": -7.4, "spread": 1.6}, "perfect crystal": {"r²SCAN": -20.1, "PBEsol": -18.7, "RPBE": -16.7, "spread": 3.4}}}}, "structures": {"of": "Nb in place of Mo, with one Mo vacancy, at the boundary, relaxed in r²SCAN", "cell_A": [[9.9636, 0.0, 0.0], [0.0, 9.9636, 0.0], [-1.9842, 1.9842, 26.1971]], "boundary_at_z_A": 13.1, "symbols": "Mo Mo Mo Mo Mo Mo Mo Mo Mo Mo Mo Mo Mo Mo Mo Mo Mo Mo Mo Mo Mo Mo Mo Mo Mo Mo Mo Mo Mo Mo Mo Mo Mo Mo Mo Mo Mo Mo Mo Mo Mo Mo Mo Mo Mo Mo Mo Mo Mo Mo Mo Mo Mo Mo Mo Mo Mo Mo Mo Mo Mo Mo Mo Mo Mo Mo Mo Mo Mo Mo Mo Mo Mo Mo Mo Mo Mo Mo Mo Mo Mo Mo Mo Mo Mo Mo Mo Mo Mo Mo Mo Mo Mo Mo Mo Mo Mo Mo Mo Mo Mo Mo Mo Mo Mo Mo Mo Mo Mo Mo Mo Mo Mo Mo Mo Mo Mo Mo Mo Mo Mo Mo Mo Mo Mo Mo Mo Mo Mo Mo Mo Mo Mo Mo Mo Mo Mo Mo Mo Mo Mo Mo Mo Mo Mo Mo Mo Mo Mo Mo Mo Mo Mo Mo Mo Mo Mo Mo Mo Mo Mo Mo Nb", "lowest_form_A": [[8.54, 0.08, 0.0], [5.4, 1.92, 0.0], [1.43, -0.25, 0.39], [2.55, 2.24, 0.39], [3.64, 0.35, 1.73], [5.33, -3.34, 1.73], [6.58, -0.43, 1.92], [7.37, 2.43, 1.92], [4.48, 3.49, 1.95], [4.99, 2.98, 24.25], [3.92, 5.87, 24.27], [6.05, 0.1, 24.27], [3.14, -1.15, 24.47], [1.84, 2.14, 24.47], [3.74, 1.05, 25.81], [1.25, -0.07, 25.81], [13.52, 5.06, 0.0], [10.38, 6.9, 0.0], [6.41, 4.73, 0.39], [7.53, 7.23, 0.39], [8.62, 5.33, 1.73], [10.31, 1.65, 1.73], [11.56, 4.55, 1.92], [12.35, 7.41, 1.92], [9.46, 8.47, 1.95], [9.97, 7.96, 24.25], [8.91, 10.85, 24.27], [11.03, 5.08, 24.27], [8.13, 3.83, 24.47], [6.83, 7.12, 24.47], [8.72, 6.03, 25.81], [6.23, 4.91, 25.81], [1.49, -0.47, 3.41], [2.47, 2.45, 3.41], [4.47, -1.5, 3.43], [5.45, 1.49, 3.42], [8.48, 0.49, 3.42], [5.45, -3.49, 4.96], [3.47, 0.47, 4.96], [7.44, 2.48, 4.99], [6.45, -0.51, 5.01], [4.46, 3.47, 5.02], [1.46, -0.52, 6.57], [4.45, -1.52, 6.58], [2.46, 2.47, 6.57], [5.44, 1.47, 6.57], [8.44, 0.48, 6.56], [0.46, 1.47, 8.1], [3.44, 0.46, 8.14], [2.44, -2.53, 8.19], [6.42, -0.52, 8.18], [4.44, 3.45, 8.18], [1.44, -0.58, 9.75], [4.39, -1.57, 9.78], [5.42, 1.46, 9.7], [2.46, 2.48, 9.71], [8.41, 0.44, 9.7], [0.45, 1.47, 11.13], [3.32, 0.31, 11.23], [4.62, 3.29, 11.39], [6.26, -0.38, 11.38], [2.42, 2.67, 12.67], [3.55, 5.17, 12.75], [1.2, 0.09, 13.31], [4.8, -2.02, 13.24], [6.75, 2.1, 13.49], [4.23, 0.96, 13.5], [6.14, -0.1, 14.84], [4.86, 3.18, 14.82], [1.97, 1.97, 15.04], [-0.92, 1.12, 15.02], [3.02, -0.99, 14.9], [6.98, 2.02, 16.49], [4.06, 1.02, 16.48], [3.02, 4.02, 16.49], [5.02, -1.94, 16.5], [1.05, 0.0, 16.5], [5.01, 3.02, 18.02], [6.03, 0.02, 18.03], [-0.96, 1.01, 18.07], [2.03, 2.01, 18.08], [3.03, -0.97, 18.05], [7.0, 2.01, 19.63], [3.02, 4.0, 19.63], [4.02, 1.01, 19.63], [5.02, -1.98, 19.64], [1.03, 0.01, 19.64], [5.01, 3.0, 21.18], [6.0, 0.01, 21.19], [4.01, 5.98, 21.2], [2.01, 2.0, 21.24], [3.02, -0.99, 21.24], [6.99, 2.01, 22.78], [3.01, 3.96, 22.78], [0.02, 2.99, 22.78], [3.96, 0.99, 22.79], [1.05, 0.0, 22.8], [6.46, 4.52, 3.41], [7.45, 7.43, 3.41], [9.45, 3.48, 3.42], [10.43, 6.47, 3.42], [13.46, 5.47, 3.43], [10.44, 1.49, 4.96], [8.45, 5.46, 4.96], [12.43, 7.46, 5.02], [11.44, 4.47, 5.0], [9.44, 8.45, 5.01], [6.43, 4.47, 6.56], [9.44, 3.47, 6.56], [7.44, 7.46, 6.57], [10.42, 6.46, 6.58], [13.42, 5.46, 6.58], [5.42, 6.46, 8.13], [8.42, 5.46, 8.11], [7.43, 2.47, 8.11], [11.42, 4.47, 8.16], [9.43, 8.44, 8.17], [6.41, 4.46, 9.69], [9.45, 3.46, 9.68], [10.43, 6.45, 9.76], [7.41, 7.48, 9.71], [13.36, 5.44, 9.74], [5.39, 6.42, 11.19], [7.53, 2.54, 11.15], [8.32, 5.4, 11.17], [9.58, 8.34, 11.33], [11.33, 4.56, 11.34], [7.46, 7.72, 12.69], [8.45, 10.22, 12.71], [6.49, 4.92, 13.08], [9.6, 3.04, 13.1], [9.41, 5.99, 13.35], [11.25, 4.96, 14.7], [10.01, 8.07, 14.74], [7.02, 6.89, 15.01], [4.08, 6.12, 14.98], [8.06, 4.05, 15.0], [11.98, 7.02, 16.42], [9.08, 6.01, 16.45], [8.04, 8.98, 16.45], [10.0, 3.05, 16.49], [6.04, 4.99, 16.49], [10.0, 8.0, 18.02], [11.02, 5.01, 18.02], [4.03, 6.01, 18.06], [7.02, 6.99, 18.07], [8.02, 4.01, 18.08], [11.99, 6.99, 19.61], [8.01, 8.98, 19.61], [9.0, 5.99, 19.63], [9.99, 3.0, 19.63], [6.02, 5.0, 19.64], [9.99, 7.98, 21.18], [10.99, 5.0, 21.19], [8.99, 10.96, 21.2], [6.99, 6.98, 21.24], [8.01, 3.99, 21.24], [11.97, 6.99, 22.77], [7.99, 8.95, 22.77], [5.0, 7.97, 22.78], [8.95, 5.97, 22.79], [6.03, 4.99, 22.79], [2.13, -2.51, 12.39]], "top_of_the_easiest_route_A": [[8.54, 0.08, 0.0], [5.4, 1.92, 0.0], [1.43, -0.25, 0.39], [2.55, 2.24, 0.39], [3.64, 0.35, 1.73], [5.33, -3.34, 1.73], [6.58, -0.43, 1.92], [7.37, 2.43, 1.92], [4.48, 3.49, 1.95], [4.99, 2.98, 24.25], [3.92, 5.87, 24.27], [6.05, 0.1, 24.27], [3.14, -1.15, 24.47], [1.84, 2.14, 24.47], [3.74, 1.05, 25.81], [1.25, -0.07, 25.81], [13.52, 5.06, 0.0], [10.38, 6.9, 0.0], [6.41, 4.73, 0.39], [7.53, 7.23, 0.39], [8.62, 5.33, 1.73], [10.31, 1.65, 1.73], [11.56, 4.55, 1.92], [12.35, 7.41, 1.92], [9.46, 8.47, 1.95], [9.97, 7.96, 24.25], [8.91, 10.85, 24.27], [11.03, 5.08, 24.27], [8.13, 3.83, 24.47], [6.83, 7.12, 24.47], [8.72, 6.03, 25.81], [6.23, 4.91, 25.81], [1.51, -0.48, 3.4], [2.5, 2.43, 3.4], [4.5, -1.51, 3.42], [5.47, 1.48, 3.43], [8.5, 0.48, 3.42], [5.5, -3.51, 4.97], [3.52, 0.45, 4.96], [7.49, 2.45, 5.0], [6.51, -0.54, 5.01], [4.51, 3.45, 5.01], [1.53, -0.54, 6.55], [4.53, -1.55, 6.57], [2.53, 2.44, 6.55], [5.51, 1.44, 6.58], [8.5, 0.44, 6.57], [0.54, 1.43, 8.1], [3.54, 0.43, 8.12], [2.55, -2.55, 8.12], [6.52, -0.57, 8.19], [4.53, 3.42, 8.16], [1.54, -0.56, 9.68], [4.58, -1.58, 9.74], [5.54, 1.4, 9.74], [2.54, 2.45, 9.68], [8.5, 0.36, 9.72], [0.49, 1.4, 11.17], [2.63, -2.51, 11.17], [3.44, 0.39, 11.18], [4.63, 3.28, 11.36], [6.48, -0.59, 11.47], [2.37, 2.67, 12.69], [1.47, -0.1, 13.08], [4.38, -1.78, 13.02], [4.22, 0.98, 13.51], [6.03, -0.09, 14.93], [4.83, 3.2, 14.82], [1.9, 1.97, 15.03], [-0.97, 1.16, 15.03], [2.9, -0.96, 15.04], [6.9, 2.07, 16.48], [3.98, 1.07, 16.51], [2.92, 4.07, 16.43], [4.91, -1.92, 16.52], [0.95, 0.06, 16.52], [4.93, 3.05, 18.03], [5.94, 0.06, 18.07], [-1.03, 1.07, 18.08], [1.95, 2.06, 18.08], [2.94, -0.95, 18.1], [6.94, 2.04, 19.62], [2.96, 4.03, 19.61], [3.95, 1.04, 19.64], [4.94, -1.95, 19.64], [0.96, 0.04, 19.65], [4.96, 3.02, 21.18], [5.95, 0.04, 21.2], [3.96, 6.0, 21.2], [1.96, 2.03, 21.24], [2.98, -0.97, 21.25], [6.96, 2.02, 22.77], [2.98, 3.98, 22.77], [-0.01, 3.0, 22.78], [3.94, 1.0, 22.79], [1.02, 0.02, 22.8], [6.49, 4.5, 3.41], [7.48, 7.42, 3.41], [9.47, 3.47, 3.42], [10.45, 6.46, 3.42], [13.48, 5.46, 3.43], [10.48, 1.47, 4.95], [8.49, 5.44, 4.96], [12.48, 7.44, 5.0], [11.49, 4.45, 4.99], [9.49, 8.43, 5.0], [6.51, 4.44, 6.57], [9.5, 3.44, 6.55], [7.51, 7.41, 6.59], [10.5, 6.42, 6.55], [13.5, 5.43, 6.57], [5.54, 6.41, 8.17], [8.51, 5.41, 8.14], [7.5, 2.42, 8.13], [11.51, 4.43, 8.12], [9.51, 8.39, 8.15], [6.53, 4.43, 9.73], [9.53, 3.39, 9.68], [10.54, 6.41, 9.68], [7.55, 7.39, 9.82], [13.54, 5.38, 9.71], [5.61, 6.42, 11.34], [7.6, 2.39, 11.18], [8.61, 5.27, 11.28], [9.65, 8.3, 11.33], [11.4, 4.52, 11.25], [8.54, 10.06, 12.8], [6.71, 11.93, 13.49], [6.52, 4.55, 12.89], [9.49, 3.03, 13.12], [11.49, 7.05, 13.39], [8.32, 6.89, 13.06], [10.88, 4.99, 14.74], [9.77, 8.19, 14.85], [6.74, 7.11, 14.88], [3.96, 6.2, 15.03], [7.96, 4.11, 14.97], [11.83, 7.02, 16.47], [8.91, 6.09, 16.41], [7.92, 9.06, 16.52], [9.91, 3.1, 16.47], [5.94, 5.05, 16.46], [9.9, 8.03, 18.04], [10.91, 5.04, 18.01], [3.94, 6.02, 18.06], [6.93, 7.02, 18.05], [7.92, 4.05, 18.05], [11.91, 7.01, 19.63], [7.94, 9.01, 19.64], [8.92, 6.02, 19.62], [9.93, 3.04, 19.63], [5.95, 5.02, 19.63], [9.94, 8.0, 21.19], [10.93, 5.02, 21.19], [8.94, 10.98, 21.2], [6.94, 7.0, 21.23], [7.96, 4.01, 21.24], [11.94, 7.0, 22.77], [7.97, 8.96, 22.78], [4.97, 7.98, 22.78], [8.92, 5.98, 22.79], [6.0, 5.0, 22.79], [3.52, 5.19, 12.8]]}, "run_times": ["search for forms and paths on the learned potential PET-OMAD, 16 runs (163 to 165 atoms): 3 to 978 s each on 8 vCPUs (AMD EPYC, Intel Xeon).", "search for forms and paths on the learned potential PET-OMAD, 2 runs (163 to 165 atoms): 2,625 to 4,175 s each on 16 vCPUs (AMD EPYC).", "force constants on the learned potential PET-OMAD, from which DFT's optimiser starts, 24 runs (163 to 165 atoms): 21 to 124 s each on 8 vCPUs (AMD EPYC, Intel Xeon).", "r²SCAN relaxations of forms, paths and saddles in the DFT code, 29 runs (163 to 165 atoms): 12 to 200 s each on one H100.", "r²SCAN single point, with a search for lower electronic states, in the DFT code, 27 runs (127 to 165 atoms): 33 to 57 s each on one H100.", "PBEsol stresses of the perfect crystal, for its lattice, in the DFT code (1 atoms): 5 s on 16 vCPUs (AMD EPYC).", "PBEsol single point, with a search for lower electronic states, in the DFT code, 14 runs (127 to 165 atoms): 22 to 34 s each on one H100.", "RPBE stresses of the perfect crystal, for its lattice, in the DFT code (1 atoms): 4 s on 16 vCPUs (AMD EPYC).", "RPBE single point, with a search for lower electronic states, in the DFT code, 13 runs (127 to 165 atoms): 16 to 31 s each on one H100.", "r²SCAN single point, with a search for lower electronic states, in the DFT code (164 atoms): 46 s on one H200.", "RPBE single point, with a search for lower electronic states, in the DFT code (164 atoms): 23 s on one H200.", "search for forms and paths on the learned potential PET-MAD, 9 runs (127 to 129 atoms): 3 to 3,672 s each on 8 vCPUs (AMD EPYC, Intel Xeon).", "r²SCAN relaxations of forms, paths and saddles in the DFT code, 10 runs (127 to 128 atoms): 227 to 2,039 s each on 8 vCPUs (AMD EPYC, AMD EPYC 9755, Intel Xeon, Intel Xeon 6975P-C).", "r²SCAN single point, with a search for lower electronic states, in the DFT code (128 atoms): 265 s on 16 vCPUs (AMD EPYC).", "PBEsol single point, with a search for lower electronic states, in the DFT code (128 atoms): 143 s on 16 vCPUs (AMD EPYC).", "RPBE single point, with a search for lower electronic states, in the DFT code (128 atoms): 108 s on 16 vCPUs (AMD EPYC)."]}